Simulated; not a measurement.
{"subject": "Diffusion of one Ru adatom on Cu(100) with Pt in a quarter of its top layer", "series": ["Adatoms on Cu(100) with Pt in a quarter of its top layer, in which the adatom changes", "Ru adatoms on Cu(100), with a solute in a quarter of its top layer, in which the solute changes"], "substrate": "The cell has Cu₇₆Pt₄ and one adatom, in 10.07 × 10.07 Å at 90°, and is 22.6 Å high. It was cut from the fcc crystal (a = 3.561 Å in r²SCAN+rVV10), with close-packed rows along x, and its lowest 32 atoms are held. The added element's arrangement is a chosen model, p(2×2), and wasn't compared with others, such as mixed, clustered or misfitted ones. The clean slab was relaxed in each semilocal method, also from one random shake, which found nothing lower by over 0.02 eV. No other reconstruction was tried, whatever the real face does.", "method": {"r²SCAN+rVV10": "Plane-wave PAW in the DFT code, with a cutoff of 570 eV (the middle of a smooth one), 3 × 3 k-points centred on Γ, Gaussian smearing of 0.15 eV extrapolated to zero, and a dipole correction. Spin is collinear, with a free moment. Each site and saddle is converged to 0.03 eV/Å on DFT's own forces, and each saddle's DFT curvature along its path is negative or nearly zero, unless a doubt says otherwise. Forces had an SCF tolerance of 1e-6 eV an atom, which is looser than the default. Each energy had the default, and the program's search for lower electronic states.", "PBEsol": "Converged in the same way at its own lattice constant (+0.1%), with a cutoff of 420 eV. Its points began at r²SCAN+rVV10's, and it had no search of its own for other sites or paths.", "RPBE": "Converged in the same way at its own lattice constant (+3.2%), with a cutoff of 420 eV. r²SCAN+rVV10's points didn't give its barriers, so it had a search of its own, from those paths.", "search": "The learned potential PET-MAD-S v1.6.0 and then PET-OMat-S v1.0.0, corrected to this case's 34 r²SCAN+rVV10 points, proposed the structures. From 9 unlike places it found 1 site and traced 2 paths between sites, and 5 exchanges with one surface atom, of which DFT followed the lowest if it came within about 0.6 eV of the hops. Every energy here is DFT's, but which sites a saddle joins, and the stability of each point in other directions, rest on that corrected potential.", "left_out": "The energies have no zero-point or thermal part, and no spin–orbit coupling. The cell is neutral, and the surface has no defects but those named."}, "known_errors": ["No measurement on a strained, capped, alloyed or partly covered metal was compared. Against 87 measured barriers on flat faces, mostly of metals, r²SCAN+rVV10's median error is 26% (0.08 eV), more often too high than too low, which misses our mark of 20%. Between cases that share an adatom or a substrate and differ by over 0.1 eV, it has the right order in 169 of 186 pairs, with a mean error of 47% of the mean difference. The measurements have errors too, and those of different laboratories sometimes differ severalfold. On the 67 that all three have, the median errors are 25% in r²SCAN+rVV10, 26% in PBEsol and 19% in RPBE.", "Against 26 measured adsorption energies of metal atoms, nearly all on metals, r²SCAN+rVV10's median error is 26% (0.53 eV; always guessing the measured median gives 15%), and it binds too strongly in 21. That misses our mark of 10%.", "A harder search from other starts, begun on another potential, was made for 24 random cases of this sort. It changed none of 31 barriers by over 0.03 eV, and 2 more had a value in only one of the searches. Rearranged structures are only met by chance, and it met one over 0.1 eV below the usual search's lowest in 1 of those cases. In one its lowest site was 1.6 eV (20%) higher.", "In 15 random cases on flat metals, two more layers with a finer k-mesh and more vacuum changed barriers by a mean of 0.01 eV (2% of their mean size) and at most 0.03 eV, and adsorption energies by a mean of 0.04 eV (1% or less of their mean size) and at most 0.14 eV. In 1 case the larger cell gave no barrier. In one more the two cells' lowest sites were unlike structures, 2.8 eV apart.", "In 11 random cases on flat metals, a wider cell changed barriers by a mean of 0.01 eV (3% of their mean size) and at most 0.07 eV, and adsorption energies by a mean of 0.04 eV (1% of their mean size) and at most 0.11 eV. In one more the two cells' lowest sites were unlike structures, 1.1 eV apart."], "meanings": "An adsorption energy is from the clean slab and the free atom, and is negative where the atom binds. A barrier for hopping is the highest saddle on the lowest route that was found from the adatom's lowest site to a copy of it, less that site's energy. A structure counts as rearranged, and not as a site, if an atom of the slab has left its place, or if the adatom lies over 2 Å below where it would touch the slab from above (by covalent radii). In an exchange the adatom takes a surface atom's place, and that atom becomes the adatom. Its barrier also counts from the lowest site.", "doubts": ["Some of these results are doubtful; see the notes after them."], "energies_eV": {"barrier for hopping, in the easiest direction": {"r²SCAN+rVV10": 0.772, "PBEsol": 0.952, "RPBE": 0.817}, "barrier for exchange with a surface atom": {"RPBE": 0.687}, "adsorption energy": {"r²SCAN+rVV10": -4.032, "PBEsol": -4.671, "RPBE": -3.337}}, "not_found": ["The barrier for exchange with a surface atom isn't given in r²SCAN+rVV10 and PBEsol, as r²SCAN+rVV10's lowest route slides a whole endless row of the surface, which only so small a cell allows. That route's top lies 0.90 and 0.72 eV above the site.", "The adsorption energy in the rearranged structure isn't given in r²SCAN+rVV10, as a structure that it uses has a whole endless row of the surface slid along, which only so small a cell allows."], "agreement_between_methods": ["The barrier for hopping spans 0.180 eV among these 3 methods, or 21% of their mean size.", "The adsorption energy spans 1.334 eV among these 3 methods, or 33% of their mean size.", "They agree on the sign of each energy that more than one of them gives."], "rates_per_second": {"about": "At 25, 100, 250 and 400 °C, for crossing one copy of that saddle from the site that its barrier counts from, by transition-state theory with no tunnelling or recrossing. Every method takes r²SCAN+rVV10's prefactors, which treat the adatom alone, on a held slab, as a quantum harmonic oscillator. The prefactors haven't been checked against measurements, and an error of 0.1 eV in a barrier changes a rate 49-fold at 25 °C and 5.6-fold at 400 °C.", "hopping, in the easiest direction": {"prefactor": "4.0e12, 4.0e12, 4.0e12, 4.0e12 (from vibrations of 3.2, 3.8 and 5.1 THz at the site, and 3.0 and 5.2 THz across the saddle)", "r²SCAN+rVV10": "3.6e-1, 1.5e2, 1.4e5, 6.6e6", "PBEsol": "3.2e-4, 5.5e-1, 2.7e3, 2.9e5", "RPBE": "6.2e-2, 3.7e1, 5.3e4, 3.0e6", "fastest_over_slowest": "1.1e3, 2.7e2, 54, 22"}, "exchange with a surface atom": {"prefactor": "4.0e12, 4.0e12, 4.0e12, 4.0e12 (assumed to be that for hopping in the easiest direction, so these rates may be tenfold off or more)", "RPBE": "9.8e0, 2.1e3, 9.5e5, 2.8e7"}}, "routes_in_r²SCAN+rVV10": {"barrier for hopping, in the easiest direction": "Routes of this height span the whole plane. On the corrected potential one of them has 2 moves, of 2.4 and 2.6 Å, and advances by (0.0, -5.0) Å."}, "sites_and_saddles_in_r²SCAN+rVV10": {"lowest site": {"place": "a fourfold hollow", "nearest_neighbours_A": "1 Cu at 2.45, 2 Cu at 2.48, 1 Pt at 2.51", "height_over_the_clean_slab's_outermost_atom_A": 1.66, "most_displaced_atom_of_the_slab": "Cu, by 0.08 Å", "adatom's_Bader_charge_e": 0.15, "adatom's_Hirshfeld_moment_muB": 2.48, "cell's_moment_muB": 2.95, "change_in_the_work_function_eV": -0.44, "atoms_around_the_adatom_A": "Ru 0.00 0.00 0.00; Cu 1.24 1.24 -1.71; Cu 1.24 -1.38 -1.65; Cu -1.38 1.24 -1.65; Pt -1.35 -1.35 -1.62; Cu -0.06 -0.06 -3.47"}, "saddle of the hop": {"energy_over_the_lowest_site_eV": 0.772, "place": "0.2 Å from a bridge", "nearest_neighbours_A": "1 Cu at 2.38, 1 Pt at 2.46", "height_over_the_clean_slab's_outermost_atom_A": 1.94, "most_displaced_atom_of_the_slab": "Cu, by 0.16 Å", "adatom's_Bader_charge_e": 0.24, "adatom's_Hirshfeld_moment_muB": 2.79, "cell's_moment_muB": 3.1, "change_in_the_work_function_eV": -0.57, "adatom's_rough_share_of_the_motion_along_the_path": 0.92, "atoms_around_the_adatom_A": "Ru 0.00 0.00 0.00; Cu 1.12 0.00 -2.10; Pt -1.50 0.00 -1.95; Cu 1.03 -2.47 -1.93; Cu 1.03 2.48 -1.93; Cu -1.47 -2.51 -1.91; Cu -1.47 2.51 -1.91; Cu -0.20 -1.28 -3.79; Cu -0.20 1.28 -3.79; Pt 3.60 0.00 -1.94"}, "saddle of the exchange, whose barrier isn't given": {"nearest_neighbours_A": "1 Cu at 2.34, 1 Cu at 2.42, 1 Cu at 2.43, 2 Pt at 2.59, 1 Cu at 2.76", "height_over_the_clean_slab's_outermost_atom_A": 1.12, "most_displaced_atom_of_the_slab": "Cu, by 2.26 Å, with its neighbours 1 Cu at 2.30, 1 Cu at 2.31, 1 Ru at 2.34 Å", "adatom's_Bader_charge_e": 0.12, "adatom's_Hirshfeld_moment_muB": 2.11, "cell's_moment_muB": 2.42, "change_in_the_work_function_eV": -0.17, "adatom's_rough_share_of_the_motion_along_the_path": 0.4, "atoms_around_the_adatom_A": "Ru 0.00 0.00 0.00; Cu 2.33 0.02 0.20; Cu -1.64 -1.33 -1.18; Cu -1.58 1.44 -1.15; Pt 1.02 -2.22 -0.84; Pt 0.98 2.24 -0.87; Cu -0.24 0.06 -2.74; Cu 2.20 0.06 -2.83; Cu -0.27 -2.47 -2.99; Cu 3.49 1.43 -1.20; Cu 3.54 -1.32 -1.23; Cu -0.27 2.59 -3.01; Cu -2.77 0.05 -2.94; Cu -1.32 -3.74 -1.14"}, "end of the exchange": {"nearest_neighbours_A": "1 Cu at 2.48, 1 Pt at 2.53, 1 Cu at 2.55, 1 Pt at 2.60, 3 Cu at 2.61, 1 Cu at 2.62, 1 Cu at 2.63", "height_over_the_clean_slab's_outermost_atom_A": 0.1, "most_displaced_atom_of_the_slab": "Cu, by 2.53 Å, with its neighbours 1 Cu at 2.41, 1 Cu at 2.42, 1 Ru at 2.48, 1 Pt at 2.50 Å", "place": "in the place of the atom that it pushed out", "adatom's_Bader_charge_e": 0.09, "adatom's_Hirshfeld_moment_muB": 1.7, "cell's_moment_muB": 2.49, "change_in_the_work_function_eV": -0.22, "atoms_around_the_adatom_A": "Ru 0.00 0.00 0.00; Cu 1.43 1.28 1.57; Pt 0.01 -2.53 -0.08; Cu -2.54 0.03 -0.15; Pt 0.04 2.60 -0.04; Cu 1.29 -1.21 -1.92; Cu -1.26 -1.22 -1.94; Cu -1.24 1.28 -1.92; Cu 2.61 0.02 -0.12; Cu 1.30 1.28 -1.90; Cu -2.51 -2.48 -0.12; Cu 2.53 -2.49 -0.11; Cu -2.47 2.55 -0.11; Cu 2.59 2.59 -0.10; Cu 0.03 0.03 -3.71"}, "rearranged structure": {"energy_over_the_lowest_site_eV": -0.649, "nearest_neighbours_A": "1 Cu at 2.48, 1 Pt at 2.52, 2 Cu at 2.57, 1 Pt at 2.59, 1 Cu at 2.63, 1 Cu at 2.64, 1 Cu at 2.66, 1 Cu at 2.67, 1 Cu at 2.78", "height_over_the_clean_slab's_outermost_atom_A": 0.06, "most_displaced_atom_of_the_slab": "Cu, by 2.41 Å, with its neighbours 2 Cu at 2.41, 1 Ru at 2.48, 1 Pt at 2.50 Å", "adatom's_Bader_charge_e": 0.04, "adatom's_Hirshfeld_moment_muB": 1.43, "cell's_moment_muB": 2.05, "change_in_the_work_function_eV": -0.21, "atoms_around_the_adatom_A": "Ru 0.00 0.00 0.00; Cu -1.27 1.47 1.54; Pt 2.52 0.00 -0.03; Cu -1.27 -1.09 -1.94; Cu 1.23 -1.10 -1.97; Pt -2.59 -0.01 0.01; Cu 1.22 1.44 -1.83; Cu -1.27 1.44 -1.81; Cu 1.23 -2.35 0.19; Cu -1.28 -2.34 0.21; Cu -0.01 2.78 -0.05; Cu 2.50 2.69 -0.06; Cu -0.02 0.21 -3.67; Cu -2.56 2.76 -0.05"}}, "in_the_other_searches": {"RPBE": {"lowest site": {"place": "a fourfold hollow", "nearest_neighbours_A": "1 Cu at 2.49, 1 Cu at 2.50, 1 Cu at 2.51, 1 Pt at 2.52", "size_of_the_adatom's_moment_muB": 2.14}, "saddle of the easiest hop": {"place": "0.2 Å from a bridge", "nearest_neighbours_A": "1 Cu at 2.35, 1 Cu at 2.42", "size_of_the_adatom's_moment_muB": 2.42}}}, "clean_surface": {"work_function_eV": {"r²SCAN+rVV10": 4.97, "PBEsol": 5.01, "RPBE": 4.68}, "top_layer's_d_band_centre_from_the_Fermi_level_eV": {"r²SCAN+rVV10": {"Cu": -2.41, "Pt": -2.5}}}, "free_atom": {"moment_muB": {"r²SCAN+rVV10": 4.0, "PBEsol": 4.0, "RPBE": 4.0}}, "notes_on_the_results": {"doubts": ["RPBE converged on a lower saddle than the one given, which the search's last paths don't include, so it may have missed a lower route.", "The search met a structure in which the atom has gone beneath the surface, or displaced or reacted with its atoms, and which is 0.65 eV lower in r²SCAN+rVV10 and 0.75 eV lower in RPBE. So any barriers are those of a metastable adatom, and the barrier to that structure, which wasn't calculated, may be lower.", "At the rearranged structure an atom far from the adatom has moved by 1.3 Å, so its energy probably depends on the cell's size."]}, "run_times": ["r²SCAN+rVV10 relaxation of a bulk metal in the DFT code (1 atoms): 8 s on 8 vCPUs (AMD EPYC).", "r²SCAN+rVV10 relaxation of a clean slab (80 atoms): 589 s on 16 vCPUs (AMD EPYC).", "search for sites and paths on the learned potential PET-MAD-S v1.6.0 (81 atoms): 507 s on 8 vCPUs (AMD EPYC).", "r²SCAN+rVV10 single points that steer the search in the DFT code, 9 runs (81 atoms): 182 to 771 s each on 16 vCPUs (AMD EPYC, Intel Xeon, Intel Xeon Platinum 8375C).", "search for sites and paths on the learned potential PET-OMat-S v1.0.0, corrected to the DFT points so far, 7 runs (81 atoms): 156 to 357 s each on 8 vCPUs (AMD EPYC, Intel Xeon).", "r²SCAN+rVV10 points that settle a minimum, and its search for lower states, in the DFT code, 3 runs (81 atoms): 491 to 1,047 s each on 16 vCPUs (AMD EPYC, Intel Xeon).", "r²SCAN+rVV10 points that settle a saddle, and its search for lower states, in the DFT code, 4 runs (81 atoms): 987 to 2,158 s each on 16 vCPUs (AMD EPYC, Intel Xeon).", "r²SCAN+rVV10 single point of a clean slab, with the search for lower states, in the DFT code (80 atoms): 975 s on 16 vCPUs (Intel Xeon).", "r²SCAN+rVV10 states of a free atom in the DFT code (1 atoms): 60 s on 8 vCPUs (AMD EPYC).", "r²SCAN+rVV10 single points for the adatom's vibrations in the DFT code, 2 runs (81 atoms): 887 to 1,561 s each on 16 vCPUs (AMD EPYC, Intel Xeon).", "PBEsol relaxation of a bulk metal in the DFT code (1 atoms): 7 s on 8 vCPUs (AMD EPYC).", "PBEsol relaxation of a clean slab, 2 runs (80 atoms): 19 to 314 s each on 16 vCPUs (AMD EPYC, Intel Xeon).", "PBEsol single point of a clean slab, with the search for lower states, in the DFT code (80 atoms): 501 s on 16 vCPUs (AMD EPYC).", "PBEsol states of a free atom in the DFT code (1 atoms): 14 s on 8 vCPUs (AMD EPYC).", "PBEsol points that settle a minimum, and its search for lower states, in the DFT code (81 atoms): 355 s on 16 vCPUs (Intel Xeon).", "PBEsol points that settle a saddle, and its search for lower states, in the DFT code, 3 runs (81 atoms): 480 to 787 s each on 16 vCPUs (AMD EPYC, Intel Xeon, Intel Xeon 6975P-C).", "RPBE relaxation of a bulk metal in the DFT code (1 atoms): 6 s on 8 vCPUs (AMD EPYC).", "RPBE relaxation of a clean slab, 2 runs (80 atoms): 35 to 230 s each on 16 vCPUs (AMD EPYC).", "RPBE single point of a clean slab, with the search for lower states, in the DFT code (80 atoms): 553 s on 16 vCPUs (Intel Xeon).", "RPBE states of a free atom in the DFT code (1 atoms): 16 s on 8 vCPUs (AMD EPYC).", "RPBE points that settle a minimum, and its search for lower states, in the DFT code, 3 runs (81 atoms): 368 to 512 s each on 16 vCPUs (AMD EPYC, Intel Xeon).", "RPBE points that settle a saddle, and its search for lower states, in the DFT code, 4 runs (81 atoms): 629 to 1,219 s each on 16 vCPUs (AMD EPYC, Intel Xeon).", "RPBE single points that steer the search in the DFT code, 4 runs (81 atoms): 110 to 445 s each on 16 vCPUs (Intel Xeon)."]}